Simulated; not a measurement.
{"formula": "TiN", "space_group": "Fm-3m", "property": "sound speeds, the Debye temperature, and rough estimates of the thermal conductivity", "method": {"name": "Christoffel's equation for sound, starting from the crystal as relaxed in PBE", "program": "dft", "run_in": "PBE", "by_quantity": ["Debye temperature, longitudinal speed of sound, transverse speed of sound: PBE, from the elastic constants"], "in_general": "The elastic constants, from strained cells in the ground state's own method, give the speeds and the Debye temperature. Cahill's model gives the conductivity of a glass, and Slack's formula a rough one for the crystal, with no scattering calculated and the anharmonicity guessed from Poisson's ratio. In our test on 51 measured crystals, with r²SCAN's elastic constants, Slack's was typically off by a factor of 2.6, either way. The ground state's own program gives the stresses. Our own scripts fit the elastic constants to them, and apply the published formulas."}, "structure": {"cell": {"a": 4.247}, "sites": [["Ti", "4a", 0, 0, 0], ["N", "4b", 0.5, 0.5, 0.5]], "relaxed_in": "PBE", "starting_structure": "a measured one from the Crystallography Open Database"}, "values": {"longitudinal_sound_speed_of_a_polycrystal_in_km/s": 9.93, "shear_sound_speed_of_a_polycrystal_in_km/s": 5.91, "Debye_mean_of_the_sound_speeds_in_km/s": 6.53, "highest_sound_speed_in_any_direction_in_km/s": 10.42, "lowest_sound_speed_in_any_direction_in_km/s": 5.53, "acoustic_impedance_of_a_polycrystal_in_MRayl": 53.3, "Debye_temperature_from_the_elastic_constants_in_K": 915, "least_lattice_thermal_conductivity_at_300_K_by_Cahill's_model_in_W/(m_K)": 1.69, "lattice_thermal_conductivity_at_300_K_by_Slack's_formula_in_W/(m_K)": null}, "notes_on_the_results": {"notes": ["Sound, from the elastic constants by the DFT code's PBE: in a polycrystal 9.93 km/s lengthwise and 5.91 in shear, from a bulk modulus of 279 GPa, a shear modulus of 187 GPa and a density of 5.37 g/cm³. Its acoustic impedance is 53.3 MRayl.", "The three waves' speeds in km/s are 10.42, 5.53 and 5.53 along a. Over all directions they range from 5.53 to 10.42.", "Debye temperature: 915 K, from a mean speed of 6.53 km/s, which is over the single crystal's directions and weights the slowest waves most.", "Cahill's model gives 1.69 W/(m K) at 300 K for the conductivity that its lattice would have as a glass, which is roughly the least that it could have.", "In PBE it is a metal, whose electrons carry and scatter heat, so Slack's estimate is left out."]}, "run_times": {"this_calculation": ["PBE relaxation in a fixed cell for the elastic constants, 2 runs (2 atoms, 27×27×27 k-mesh, 1 step): 4 s each on 16 vCPUs (Intel Xeon)."]}}